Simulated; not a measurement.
{"formula": "Ti6ZnIn", "space_group": "P4/mmm", "property": "electric field gradients and quadrupole couplings", "method": {"name": "r²SCAN", "program": "dft", "known_error": "In our tests on 74 crystals, none a known magnet or with a U, 83 quadrupole couplings lay typically 10% from the measured ones, but small ones can be far off, and in four salts with nearly degenerate d orbitals Fe's Mössbauer splittings were mostly 1.6 to 3 times too large."}, "notes": ["The gradients are for atoms at rest. Vzz is the tensor's principal value of largest size. A coupling is the size of eQVzz/h, for the isotope's tabulated quadrupole moment Q (Stone, IAEA, INDC(NDS)-0833, 2021). A site's number counts its element's sites in the structure's order.", "Spin–orbit coupling is left out, which can move the gradients at and beside In. In our tests it moved some heavy elements' by next to nothing, and Bi's in Bi₂Se₃ by over half.", "The gradients are those of the magnetic state, whose order, uneven filling of the orbitals or slight distortion can give a site a gradient or an asymmetry that the structure's symmetry forbids. Where it makes a site's atoms differ, the largest is given. An NQR line leaves out the hyperfine field of that order, which would split it.", "The remaining notes are on the crystal's structure and ground state.", "r²SCAN can give a metal moments that are too large, or that the real one lacks, and can choose the wrong order."], "caution": "Some of these results are doubtful; see the notes after them.", "values": {"sites": {"Ti1": {"Vzz_1e21_V_per_m2": -1.52, "asymmetry": 0.0, "isotope": "49Ti", "quadrupole_coupling_size_MHz": 9.1, "highest_NQR_line_MHz": 1.95}, "Ti2": {"Vzz_1e21_V_per_m2": -2.85, "asymmetry": 0.0, "isotope": "49Ti", "quadrupole_coupling_size_MHz": 17.0, "highest_NQR_line_MHz": 3.65}, "Ti3": {"Vzz_1e21_V_per_m2": -2.12, "asymmetry": 0.52, "isotope": "49Ti", "quadrupole_coupling_size_MHz": 12.6, "highest_NQR_line_MHz": 2.63}, "Zn": {"Vzz_1e21_V_per_m2": -0.63, "asymmetry": 0.0, "isotope": "67Zn", "quadrupole_coupling_size_MHz": 1.87, "highest_NQR_line_MHz": 0.561}, "In": {"Vzz_1e21_V_per_m2": -0.42, "asymmetry": 0.0, "Vzz_axis": "along c", "isotope": "115In", "quadrupole_coupling_size_MHz": 7.9, "highest_NQR_line_MHz": 1.32}}}, "structure": {"cell": {"a": 4.115, "c": 8.097}, "sites": [["Ti", "1a", 0, 0, 0], ["Ti", "1b", 0, 0, 0.5], ["Ti", "4i", 0, 0.5, 0.2405], ["Zn", "1c", 0.5, 0.5, 0], ["In", "1d", 0.5, 0.5, 0.5]], "relaxed_in": "r²SCAN", "starting_structure": "a calculated one from the Alexandria database"}, "ground_state": {"method": "r²SCAN", "program": "dft", "energy_above_hull_meV_per_atom": 24, "magnetic_order": "antiferromagnetic", "kind_of_order_is_decided_in_this_method": false}, "notes_on_the_results": {"notes": ["By Löwdin's projections, In's p orbital along the axis of Vzz holds 1.03 electrons, and the two across it 0.98 each on average. These counts move charge from anions to cations, so they compare only between sites with like neighbours, and to about 0.03 electron. In our tests an imbalance of under 0.2 electron followed the gradient poorly.", "At Ti1, Ti2, Ti3 and Zn, a coarser mesh of k-points may change the gradient by up to a quarter, or by 0.04 × 10²¹ V/m² where it is small.", "The remaining notes are on the crystal's structure and ground state.", "The magnetic order is undecided, since the lowest states are too close to rank with confidence.", "Against the structure on which the magnetic orders were first compared, the lowest one's relaxation strains the crystal by up to 1.9%."]}, "run_times": {"this_property": ["r²SCAN single point with electric field gradients, 2 runs (8 atoms, spin-polarised): 83 s (1,352 k-points) and 2.5 min (2,744 k-points) on 16 vCPUs (Intel Xeon).", "r²SCAN single point (8 atoms, 648 k-points, spin-polarised): 2.7 min on 4 vCPUs (Intel Xeon).", "Together these used 74 vCPU-minutes."]}}